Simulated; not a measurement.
{"formula": "RbNdS2", "space_group": "R-3m", "property": "refractive index and optical absorption", "method": {"name": "r²SCAN+rVV10 by independent particles, moved to HSE06's gap, without excitons, local fields, phonons or spin–orbit coupling", "program": "our DFT code"}, "notes": ["The 4f electrons of Nd are held in the core, so every transition from or to them is missing, and the real crystal can absorb light below these onsets.", "The onsets share the error of HSE06's gap. In our tests on six semiconductors with 4f electrons in the core, HSE06's gap was narrower than the measured one, mostly an edge of absorption, by 0.35 eV on average and by up to 0.6.", "Coordinates of k are in the reciprocal axes of the conventional cell.", "The remaining notes are on the crystal's structure and ground state.", "Nd is calculated as trivalent, with its 4f electrons held in the core, so their moment and levels are left out. Its PAW file is pslibrary's, regenerated with an added f projector that was set by agreement with VASP.", "The gap in r²SCAN+rVV10 is usually too narrow, but the 4f levels that are left out, above all Pr's and Tb's, can really lie inside a wide gap, and make the real one narrower still."], "values": {"refractive_index_at_long_wavelengths": 2.15, "electronic_permittivity": 4.64, "refractive_index_at_589_nm": 2.26, "refractive_index_at_589_nm_by_polarisation": {"across c": 2.3, "along c": 2.17}, "birefringence_at_long_wavelengths": 0.103, "birefringence_at_589_nm": 0.13, "abbe_number": 14, "onset_of_direct_absorption_at_1_per_μm_eV": 3.62, "onset_above_band_gap_eV": 0.5, "onset_of_direct_absorption_at_10_per_μm_eV": 3.72, "direct_absorption_at_589_nm_per_μm": 0, "efficiency_of_an_ideal_solar_cell_0.5_μm_thick_by_direct_absorption_percent": 0.7}, "structure": {"cell": {"a": 4.193, "c": 22.887}, "sites": [["Rb", "3a", 0, 0, 0], ["Nd", "3b", 0, 0, 0.5], ["S", "6c", 0, 0, 0.2334]], "relaxed_in": "r²SCAN+rVV10", "starting_structure": "a measured one from the Crystallography Open Database"}, "ground_state": {"method": "r²SCAN+rVV10", "program": "our DFT code", "energy_above_hull_meV_per_atom": 0, "magnetic_order_without_4f_moments": "none"}, "notes_on_the_results": {"notes": ["Every transition is moved up by 0.65 eV, which makes the least direct gap 3.62 eV, as in HSE06. The band gap in HSE06 is 3.12 eV, and without phonons nothing is absorbed between the two.", "The transition across r²SCAN+rVV10's least direct gap, at the zone-boundary point k = (0, 0.5, 1), is allowed: its Kane energy 2|p|²/m is 2.97 eV, as a mean over polarisations (3.2 across c and 2.5 along c). That is summed over the 2 transitions within about 0.03 eV of the lowest.", "The polarisations' onsets lie close together: their spread, from where one reaches 1 per μm to where all do, is 0.01 eV.", "Up to 11 eV, the mean ε₂, smoothed, has peaks of 6.1 at 4.5 eV and 8.2 at 7.1 eV.", "Sunlight (AM1.5G) offers 1.3 mA/cm² above the band gap of 3.12 eV, of which a film 500 nm thick on a mirror, with no reflection at its front, absorbs 0.3 by direct transitions. With only the radiative loss of a perfect absorber with that gap, a film's efficiency would be 0.7%. With so indirect a gap a real film also absorbs with a phonon's help, as silicon does, and could be far more efficient.", "The remaining notes are on the crystal's structure and ground state.", "An estimate puts this formula's other structure higher. It rests on a stored DFT result in VASP's r²SCAN+rVV10, shifted by a fit to the scale of our DFT code's r²SCAN+rVV10. Only the shift depends on a structure that a learned potential relaxed."], "on_the_method": {"known_error": "We have no test with 4f electrons held in the core, and in our tests on 54 other crystals with direct gaps over 1.2 eV, it missed the refractive index measured below the gap by 3% on average."}}, "run_times": {"this_property": ["Our DFT code, HSE06 single point with band energies (4 atoms, 100 k-points, bands at 2 k-points): 23 s on 16 vCPUs (AMD EPYC).", "Our DFT code, r²SCAN+rVV10 single point with independent-particle optics, 2 runs (4 atoms, 196 k-points): 8 s (1 k-point for the optics, 15 empty bands) and 47 s (27 empty bands) on 4 vCPUs (AMD EPYC).", "Together these used 9.8 vCPU-minutes."]}}